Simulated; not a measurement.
{"series": "Crystals of M(C2H12B2N)2(dme) (C2H12B2N is [BH3-][N+]([BH3-])(C)C; dme is COCCOC)", "what_changes": "the metal M, or the crystal's form", "about": "These values are gathered from the members' own records, and the series may have further members that aren't given here. A pair of members is compared in the methods that have both. The methods disagree on it if two put it in opposite orders, each by more than any stated margin, and it's otherwise too close to tell if one is within that margin. Signs are counted likewise. A percentage is null where the mean size is within the margin. Agreement between methods doesn't show that they're right.", "quantities": [{"quantity": "the static energy of sublimation, in kJ/mol", "methods_and_checks": ["Plane-wave PAW DFT in VASP 6.6.1, at 520 eV, without spin–orbit coupling. rev-vdW-DF2 relaxed the crystal, with its cell and in its starting symmetry unless a mode at Γ proved clearly unstable, and the free molecule. r²SCAN-D4, r²SCAN+rVV10 and, in all but the dearest crystals, PBE0-D4 are single points on those structures. The compound is taken to stay this crystal and to evaporate whole: melting, other crystal forms, the loss of a ligand and decomposition weren't calculated, so a value doesn't show that it can be sublimed. In a check against measurements, rev-vdW-DF2 met our marks for enthalpies and temperatures, but missed our mark for changes between like compounds. They're mostly halides, carbonyls, cyclopentadienyls and β-diketonates, with no amide or alkoxide. Some vibrations, single points and gases' shapes were redone after its first scores. On 69 measured crystals the enthalpy's mean error was 13% in rev-vdW-DF2, 13% in r²SCAN-D4, 19% in r²SCAN+rVV10 and 11% in PBE0-D4, with biases of +8%, +3%, +17% and +3%. Part of that is the measurements', as two of one compound differ by 13% on average, in the 39 that have several. In rev-vdW-DF2 the change between 92 like pairs was off by 14 kJ/mol (81% of its mean size), with the right sign in 40 of the 53 changes of 10 kJ/mol or more. On 29, the kelvins at which a measured pressure is reached were off by 8%, 12%, 8% and 12%, in that order of methods, and the pressures by a mean 1.0, 1.6, 1.0 and 1.7 powers of ten. For the 16 metal-organics, hypothetical packings included, log10 of the calculated pressure over the measured one averaged +1.2, +1.9, +0.1 and +2.4, and 9 M(acac)3's entropies of sublimation were 12 to 20% too high, which r²SCAN+rVV10's high enthalpies offset. Hypothetical packings were off by 24% in 25 enthalpies and 15% in 6 temperatures, in rev-vdW-DF2. The worst temperature, ZrBr4's, was off by -44%."], "members": [{"member": "Mg(C2H12B2N)2(dme) in C2/c, COD 4315586", "rev-vdW-DF2": 131.0, "r²SCAN-D4": 111.9, "r²SCAN+rVV10": 126.0, "PBE0-D4": 108.9}, {"member": "Ca(C2H12B2N)2(dme) in P-1, COD 4337168", "rev-vdW-DF2": 127.2, "r²SCAN-D4": 107.6, "r²SCAN+rVV10": 122.8, "PBE0-D4": 106.1}, {"member": "Sr(C2H12B2N)2(dme) in P-1, hypothetical, packed as its analogue in COD 4337168", "rev-vdW-DF2": 129.4, "r²SCAN-D4": 109.9, "r²SCAN+rVV10": 124.9, "PBE0-D4": 110.0}, {"member": "Ba(C2H12B2N)2(dme) in P2_1/c, COD 4329399", "rev-vdW-DF2": 189.5, "r²SCAN-D4": 172.1, "r²SCAN+rVV10": 192.3, "PBE0-D4": 166.9}], "agreement": {"margin": 2.0, "all methods": {"on_each_member's_sign": {"agree": 4, "disagree": 0}, "on_each_pair's_order": {"agree": 5, "disagree": 0, "too_close_to_tell": 1}}, "r²SCAN-D4 against rev-vdW-DF2": {"on_each_member's_sign": {"agree": 4, "disagree": 0}, "on_each_pair's_order": {"agree": 5, "disagree": 0, "too_close_to_tell": 1}, "mean_difference": -18.9, "mean_absolute_difference_as_percent_of_the_mean_size": 13.1, "mean_absolute_difference_in_changes_between_members_as_percent_of_their_mean_size": 3.7}, "r²SCAN+rVV10 against rev-vdW-DF2": {"on_each_member's_sign": {"agree": 4, "disagree": 0}, "on_each_pair's_order": {"agree": 5, "disagree": 0, "too_close_to_tell": 1}, "mean_difference": -2.77, "mean_absolute_difference_as_percent_of_the_mean_size": 2.9, "mean_absolute_difference_in_changes_between_members_as_percent_of_their_mean_size": 12.5}, "PBE0-D4 against rev-vdW-DF2": {"on_each_member's_sign": {"agree": 4, "disagree": 0}, "on_each_pair's_order": {"agree": 5, "disagree": 0, "too_close_to_tell": 1}, "mean_difference": -21.3, "mean_absolute_difference_as_percent_of_the_mean_size": 14.8, "mean_absolute_difference_in_changes_between_members_as_percent_of_their_mean_size": 5.6}}}]}